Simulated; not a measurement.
{"material": "amorphous Ta₀.₆Y₀.₄O₂.₁ on monolayer MoTe₂", "family": "amorphous insulators on monolayer channels", "design": {"channel": "MoTe2", "host": "Ta", "guest": "Y", "share": 0.4, "nitrogen": 0}, "what": "one periodic stack of amorphous Ta₀.₆Y₀.₄O₂.₁ and monolayer MoTe₂, with two interfaces", "formula": "Mo12Ta25Y17H8O92Te24", "method": "A stack is periodic, with one perfect trigonal prismatic sheet of 12 formula units between the two faces of a film of the insulator. The film was melted and quenched alone by the learned potential PET-MAD, with every mass set to 25 u, and four hydrogens on each face, which extra anions balance (two H₂O in an oxide). Restraints kept it within 21 Å, the anions apart, and each hydrogen on an anion near its face. That potential, with D3's dispersion, laid the sheet on the film and set the stack's height. Then r²SCAN+rVV10 relaxed its atoms for up to about eight steps at Γ, and r²SCAN at one other k-point lined up the sheet and the film's middle by the potentials at their atoms. The insulator's edges are medians over 6 cells of the glass alone, which PET-MAD quenched and r²SCAN relaxed. They are from PBE0 with 1/ε∞ of exact exchange, in one snapshot of PET-MAD's zero-point and 300 K vibrations. The sheet is cut from the 2H crystal, as r²SCAN+rVV10 relaxes that. Its edges are the free sheet's in HSE06, each moved as spin–orbit coupling moves r²SCAN's. The code is our DFT code, but for the crystal, the spin–orbit shifts and the glass's ε∞, which are VASP's.", "check_against_measurements": {"summary": "This method failed its check, against 20 barriers for holes by photoemission on MoS₂ and WS₂ of one or more layers. A change of insulator was 1.31 eV off (root mean square), where 0.5 was allowed and predicting no change gives 1.28. The values were 1.0 eV off, and the worst, one each of TiO₂ and ZnO, 2.5 eV. Three changes of channel on silica were 0.95 eV off, against 0.57. Six conduction edges by internal photoemission were from 0.4 eV too low to 1.4 eV too high. These figures are from before hydrogen was tethered to the anions in the melt. The channel's gap, which the barrier for electrons subtracts, is unchecked, as are the density, the permittivity and the bonds.", "properties": {}}, "caveats": ["The barriers rest on the dipoles of the film's faces, which the potential and the assumed amount of hydrogen set, and the standard errors leave that out. The potential feels no long-range field, and nothing keeps a film unpolarised. So a stack's barriers are for the film's middle, between faces whose own can differ by 2 eV. An insulator that is grown on a sheet may meet it quite differently, and its screening of the sheet's gap isn't included.", "A stack has a gap if r²SCAN gives it over 0.3 eV at its one k-point. The others are averaged in, and the mean is unsound if they are the majority.", "By our own rule, a cell is partly crystallised if its cations' strongest Bragg peak is over half a perfect crystal's. Glassy ones have 0.15 to 0.4 of it, and some lie between.", "The hybrid's gaps of these glasses can miss those of real films by about 2 eV either way. Silica's is 9.9 eV against a measured 8.9 (Afanas'ev and Stesmans, 2000).", "The quick quench leaves defects in some films, such as molecules of water, or silicon with under four anions."], "this_stack": {"electron_barrier_ev": 1.116, "hole_barrier_ev": 3.268, "r2scan_gap_at_one_k_point_ev": 1.515}, "mean_of_all_stacks": {"electron_barrier_ev": 1.229, "hole_barrier_ev": 3.156, "percent_with_a_gap": 100.0}, "partly_crystallised": false, "strongest_bragg_peak_of_the_cations": 0.206, "closest_pair_across_without_hydrogen": {"atoms": "Te–O", "angstrom": 3.01}, "hydrogens_on_no_anion": 0, "oxygens_with_two_or_more_hydrogens": 2, "quench_ps": 14.4, "structure_from_learned_potential": {"lattice_angstrom": [[12.271, 0.0, 0.0], [-6.135, 10.627, 0.0], [0.0, 0.0, 25.277]], "sites_fractional": [["Mo", 0.1593, 0.6423, 0.0623], ["Te", 0.8252, 0.3097, 0.993], ["Te", 0.8272, 0.3114, 0.1323], ["Mo", 0.3257, 0.977, 0.0623], ["Te", 0.992, 0.6423, 0.9912], ["Te", 0.9929, 0.6438, 0.1331], ["Mo", 0.1587, 0.1416, 0.061], ["Te", 0.8262, 0.8108, 0.9908], ["Te", 0.8255, 0.8093, 0.1331], ["Mo", 0.3264, 0.4767, 0.0615], ["Te", 0.9918, 0.1418, 0.991], ["Te", 0.9938, 0.1429, 0.1328], ["Mo", 0.494, 0.8111, 0.062], ["Te", 0.1585, 0.4747, 0.9905], ["Te", 0.1616, 0.4768, 0.1333], ["Mo", 0.4917, 0.3087, 0.061], ["Te", 0.1592, 0.9753, 0.9902], ["Te", 0.1585, 0.9764, 0.133], ["Mo", 0.6594, 0.6437, 0.0617], ["Te", 0.3254, 0.3096, 0.9897], ["Te", 0.3244, 0.3078, 0.1313], ["Mo", 0.8259, 0.9765, 0.0623], ["Te", 0.4932, 0.6443, 0.9908], ["Te", 0.4928, 0.6434, 0.1327], ["Mo", 0.6579, 0.1422, 0.0627], ["Te", 0.3271, 0.8112, 0.992], ["Te", 0.3261, 0.8096, 0.1328], ["Mo", 0.8248, 0.4776, 0.0625], ["Te", 0.4925, 0.1417, 0.9909], ["Te", 0.4915, 0.1441, 0.1333], ["Mo", 0.9926, 0.8101, 0.0619], ["Te", 0.6597, 0.4766, 0.9908], ["Te", 0.6554, 0.4753, 0.1325], ["Mo", 0.9941, 0.3098, 0.0622], ["Te", 0.6603, 0.9776, 0.9908], ["Te", 0.6591, 0.976, 0.1337], ["O", 0.1584, 0.0063, 0.4792], ["O", 0.6847, 0.3315, 0.614], ["Y", 0.4267, 0.25, 0.3463], ["O", 0.536, 0.4475, 0.5871], ["Ta", 0.3532, 0.6693, 0.3266], ["O", 0.8166, 0.3474, 0.7188], ["O", 0.5959, 0.6952, 0.6165], ["O", 0.5675, 0.1494, 0.3576], ["O", 0.1068, 0.3688, 0.6092], ["Ta", 0.7011, 0.4311, 0.8203], ["O", 0.8196, 0.4874, 0.2555], ["O", 0.472, 0.7864, 0.6866], ["O", 0.0205, 0.7343, 0.6898], ["Ta", 0.3071, 0.15, 0.4661], ["Y", 0.87, 0.9285, 0.7007], ["O", 0.3796, 0.0967, 0.4091], ["Ta", 0.7986, 0.6172, 0.2984], ["O", 0.3393, 0.2163, 0.8173], ["O", 0.3477, 0.7986, 0.2929], ["Ta", 0.9108, 0.2482, 0.3969], ["Ta", 0.2521, 0.6403, 0.4649], ["Y", 0.6981, 0.5445, 0.4188], ["O", 0.8515, 0.5471, 0.4644], ["O", 0.7568, 0.0899, 0.5395], ["O", 0.8377, 0.1876, 0.7875], ["O", 0.1752, 0.8616, 0.3704], ["O", 0.6208, 0.1456, 0.6948], ["O", 0.8591, 0.2485, 0.3292], ["O", 0.1436, 0.7014, 0.4634], ["Y", 0.4741, 0.9652, 0.6559], ["Ta", 0.2784, 0.8793, 0.7583], ["O", 0.2574, 0.2625, 0.6258], ["O", 0.9707, 0.5582, 0.5437], ["O", 0.4454, 0.9248, 0.7588], ["Y", 0.0038, 0.7433, 0.4992], ["O", 0.9141, 0.339, 0.5499], ["Y", 0.5745, 0.9152, 0.5165], ["O", 0.7014, 0.2948, 0.5073], ["O", 0.3785, 0.5359, 0.6662], ["O", 0.1672, 0.5155, 0.5205], ["O", 0.0777, 0.2715, 0.3821], ["O", 0.7521, 0.338, 0.8635], ["O", 0.9251, 0.8948, 0.5279], ["Y", 0.2372, 0.3685, 0.5412], ["O", 0.6525, 0.9255, 0.8164], ["O", 0.6042, 0.3278, 0.767], ["Y", 0.987, 0.0364, 0.4625], ["O", 0.3417, 0.0712, 0.2985], ["Ta", 0.7202, 0.2082, 0.5712], ["O", 0.7158, 0.9957, 0.7139], ["O", 0.5573, 0.0246, 0.4489], ["O", 0.2113, 0.6719, 0.8785], ["O", 0.3847, 0.7597, 0.4984], ["O", 0.4056, 0.571, 0.5561], ["O", 0.1408, 0.4766, 0.7329], ["Ta", 0.2737, 0.1497, 0.6705], ["O", 0.6869, 0.6149, 0.2441], ["O", 0.823, 0.526, 0.3536], ["O", 0.3029, 0.0419, 0.6206], ["O", 0.8335, 0.7684, 0.6451], ["O", 0.6784, 0.1832, 0.2522], ["Ta", 0.0758, 0.5051, 0.5885], ["O", 0.5798, 0.3413, 0.4084], ["Ta", 0.8076, 0.173, 0.7103], ["Y", 0.7297, 0.3281, 0.3255], ["O", 0.0637, 0.1944, 0.5185], ["O", 0.0165, 0.4629, 0.8193], ["O", 0.5767, 0.3917, 0.2965], ["O", 0.2836, 0.2535, 0.4137], ["Ta", 0.5789, 0.1828, 0.4358], ["O", 0.9474, 0.2628, 0.8952], ["Y", 0.0014, 0.5487, 0.7351], ["O", 0.2984, 0.4304, 0.8379], ["O", 0.0614, 0.7882, 0.585], ["O", 0.4853, 0.8479, 0.5927], ["O", 0.4912, 0.6592, 0.3041], ["O", 0.9417, 0.781, 0.3022], ["Ta", 0.795, 0.825, 0.5774], ["Y", 0.5817, 0.58, 0.6874], ["Ta", 0.5618, 0.8258, 0.7569], ["O", 0.0099, 0.9664, 0.7634], ["Y", 0.1914, 0.3615, 0.6901], ["O", 0.2249, 0.4994, 0.3333], ["O", 0.6666, 0.7598, 0.7339], ["O", 0.3871, 0.4111, 0.3373], ["Ta", 0.6494, 0.3172, 0.6908], ["Y", 0.8642, 0.6072, 0.6235], ["O", 0.4612, 0.1638, 0.4969], ["Ta", 0.1328, 0.8704, 0.6474], ["O", 0.2082, 0.1997, 0.7312], ["O", 0.3506, 0.7259, 0.3945], ["O", 0.9953, 0.4076, 0.4404], ["O", 0.7702, 0.2858, 0.4194], ["Y", 0.2375, 0.561, 0.8062], ["O", 0.4373, 0.6924, 0.792], ["O", 0.2641, 0.0254, 0.7278], ["Ta", 0.889, 0.3095, 0.8418], ["O", 0.5498, 0.0926, 0.5815], ["Ta", 0.5248, 0.5195, 0.2811], ["O", 0.843, 0.5537, 0.7913], ["Ta", 0.1683, 0.0616, 0.791], ["O", 0.8075, 0.2031, 0.6326], ["Ta", 0.0272, 0.8626, 0.3673], ["Ta", 0.4164, 0.6772, 0.6217], ["O", 0.854, 0.0937, 0.4271], ["Y", 0.946, 0.167, 0.5888], ["O", 0.2391, 0.6298, 0.6129], ["O", 0.5623, 0.5402, 0.476], ["Ta", 0.4141, 0.3882, 0.8147], ["Ta", 0.8798, 0.4186, 0.4865], ["O", 0.2847, 0.4893, 0.4409], ["O", 0.9249, 0.7816, 0.4254], ["O", 0.104, 0.1006, 0.8528], ["Y", 0.3744, 0.948, 0.3537], ["O", 0.4242, 0.4619, 0.2262], ["O", 0.7629, 0.6491, 0.5558], ["O", 0.5804, 0.4694, 0.8498], ["O", 0.6817, 0.6272, 0.3448], ["O", 0.3338, 0.264, 0.5224], ["O", 0.27, 0.8495, 0.6796], ["O", 0.9846, 0.518, 0.6458], ["O", 0.2129, 0.9372, 0.816], ["O", 0.9611, 0.1791, 0.6914], ["O", 0.6616, 0.7921, 0.5266], ["O", 0.7116, 0.4999, 0.6841], ["O", 0.0508, 0.0187, 0.3787], ["O", 0.1828, 0.7084, 0.7742], ["Ta", 0.5711, 0.5855, 0.5455], ["O", 0.4483, 0.4437, 0.7469], ["Y", 0.4737, 0.2465, 0.5774], ["O", 0.8378, 0.9728, 0.6166], ["O", 0.4647, 0.25, 0.672], ["O", 0.0894, 0.9983, 0.6577], ["Ta", 0.2495, 0.386, 0.383], ["H", 0.7163, 0.2175, 0.218], ["H", 0.3318, 0.0566, 0.261], ["H", 0.7267, 0.1467, 0.2661], ["H", 0.7762, 0.4691, 0.2219], ["H", 0.1762, 0.72, 0.8632], ["H", 0.1559, 0.1691, 0.8759], ["H", 0.1558, 0.6242, 0.9073], ["H", 0.7206, 0.0114, 0.8143]]}, "structure_after_r2scan": {"lattice_angstrom": [[12.271, 0.0, 0.0], [-6.135, 10.627, 0.0], [0.0, 0.0, 25.277]], "sites_fractional": [["Mo", 0.1725, 0.6435, 0.0602], ["Te", 0.8423, 0.3166, 0.9928], ["Te", 0.843, 0.3153, 0.1285], ["Mo", 0.3422, 0.986, 0.06], ["Te", 0.0086, 0.6484, 0.9888], ["Te", 0.0108, 0.6501, 0.1323], ["Mo", 0.1715, 0.1424, 0.0593], ["Te", 0.8432, 0.8161, 0.9902], ["Te", 0.8426, 0.8154, 0.1294], ["Mo", 0.3441, 0.4858, 0.0596], ["Te", 0.0099, 0.1483, 0.9878], ["Te", 0.0105, 0.1477, 0.132], ["Mo", 0.5152, 0.8157, 0.0596], ["Te", 0.1762, 0.4802, 0.988], ["Te", 0.1786, 0.4818, 0.1323], ["Mo", 0.5128, 0.3136, 0.0587], ["Te", 0.176, 0.9808, 0.9871], ["Te", 0.176, 0.9818, 0.1321], ["Mo", 0.6721, 0.645, 0.0596], ["Te", 0.3421, 0.3141, 0.9894], ["Te", 0.3417, 0.3124, 0.1283], ["Mo", 0.8433, 0.9867, 0.0598], ["Te", 0.51, 0.6488, 0.9872], ["Te", 0.51, 0.6494, 0.1317], ["Mo", 0.6699, 0.1427, 0.0601], ["Te", 0.3444, 0.8161, 0.9914], ["Te", 0.3438, 0.8151, 0.1294], ["Mo", 0.8423, 0.4876, 0.0608], ["Te", 0.5088, 0.1467, 0.9871], ["Te", 0.5078, 0.1485, 0.1317], ["Mo", 0.014, 0.8161, 0.06], ["Te", 0.6772, 0.4824, 0.9876], ["Te", 0.6725, 0.4803, 0.1311], ["Mo", 0.0152, 0.3147, 0.0602], ["Te", 0.6772, 0.983, 0.9873], ["Te", 0.6764, 0.9812, 0.132], ["O", 0.1602, 0.0115, 0.4816], ["O", 0.6898, 0.3419, 0.6154], ["Y", 0.4257, 0.2524, 0.3478], ["O", 0.5368, 0.461, 0.5926], ["Ta", 0.35, 0.6699, 0.3279], ["O", 0.8082, 0.3414, 0.7205], ["O", 0.5948, 0.704, 0.6154], ["O", 0.5666, 0.1561, 0.3582], ["O", 0.1069, 0.3699, 0.6132], ["Ta", 0.6917, 0.4272, 0.8216], ["O", 0.8177, 0.4897, 0.2561], ["O", 0.4619, 0.7886, 0.6839], ["O", 0.0098, 0.7297, 0.6918], ["Ta", 0.3082, 0.1551, 0.468], ["Y", 0.8565, 0.9229, 0.7015], ["O", 0.3808, 0.1024, 0.4111], ["Ta", 0.7975, 0.619, 0.2994], ["O", 0.3318, 0.2121, 0.8147], ["O", 0.3444, 0.8015, 0.2969], ["Ta", 0.9078, 0.245, 0.3979], ["Ta", 0.2509, 0.6367, 0.4665], ["Y", 0.7027, 0.5476, 0.4202], ["O", 0.8523, 0.5446, 0.466], ["O", 0.7486, 0.0874, 0.5425], ["O", 0.8208, 0.1753, 0.7882], ["O", 0.1782, 0.866, 0.3748], ["O", 0.6137, 0.1415, 0.694], ["O", 0.8561, 0.2473, 0.3305], ["O", 0.1381, 0.6927, 0.4638], ["Y", 0.4579, 0.9701, 0.6531], ["Ta", 0.2685, 0.8712, 0.7592], ["O", 0.2589, 0.2619, 0.6255], ["O", 0.9691, 0.5549, 0.5455], ["O", 0.4353, 0.9175, 0.7604], ["Y", 0.0019, 0.7376, 0.5006], ["O", 0.9135, 0.3373, 0.5513], ["Y", 0.5745, 0.9155, 0.5132], ["O", 0.7019, 0.296, 0.5091], ["O", 0.3761, 0.5407, 0.6607], ["O", 0.1645, 0.5118, 0.5224], ["O", 0.0741, 0.2674, 0.383], ["O", 0.7405, 0.3304, 0.8633], ["O", 0.9231, 0.8955, 0.5282], ["Y", 0.2348, 0.3687, 0.5448], ["O", 0.6383, 0.9095, 0.8156], ["O", 0.5942, 0.325, 0.7672], ["Y", 0.9893, 0.0408, 0.4648], ["O", 0.3402, 0.0732, 0.3012], ["Ta", 0.7183, 0.2102, 0.5736], ["O", 0.7008, 0.9858, 0.7142], ["O", 0.551, 0.0247, 0.4476], ["O", 0.1964, 0.6721, 0.8764], ["O", 0.38, 0.7607, 0.5003], ["O", 0.4055, 0.5766, 0.5534], ["O", 0.1385, 0.4731, 0.7342], ["Ta", 0.267, 0.1425, 0.6695], ["O", 0.6847, 0.617, 0.246], ["O", 0.8196, 0.5236, 0.3541], ["O", 0.2993, 0.0292, 0.6235], ["O", 0.8307, 0.7665, 0.6441], ["O", 0.6951, 0.1918, 0.2505], ["Ta", 0.0746, 0.5045, 0.5909], ["O", 0.5799, 0.3439, 0.4108], ["Ta", 0.7952, 0.1621, 0.7116], ["Y", 0.7285, 0.3293, 0.3231], ["O", 0.0615, 0.1954, 0.5223], ["O", 0.0043, 0.4515, 0.8184], ["O", 0.5746, 0.3939, 0.2985], ["O", 0.2809, 0.2545, 0.4156], ["Ta", 0.5789, 0.1876, 0.4371], ["O", 0.9357, 0.2505, 0.894], ["Y", 0.994, 0.5427, 0.737], ["O", 0.2877, 0.4203, 0.836], ["O", 0.0549, 0.7817, 0.5864], ["O", 0.4851, 0.8583, 0.5902], ["O", 0.4895, 0.661, 0.3072], ["O", 0.9433, 0.7806, 0.3045], ["Ta", 0.7928, 0.8238, 0.5776], ["Y", 0.57, 0.5709, 0.6824], ["Ta", 0.5475, 0.816, 0.7548], ["O", 0.0025, 0.9603, 0.761], ["Y", 0.2106, 0.3731, 0.6934], ["O", 0.2204, 0.5, 0.3354], ["O", 0.6516, 0.7505, 0.7302], ["O", 0.3828, 0.4103, 0.3384], ["Ta", 0.6464, 0.3163, 0.6926], ["Y", 0.8555, 0.5991, 0.6241], ["O", 0.4645, 0.1726, 0.4982], ["Ta", 0.1232, 0.8637, 0.6491], ["O", 0.2017, 0.1921, 0.7295], ["O", 0.3526, 0.7216, 0.3971], ["O", 0.9948, 0.404, 0.4411], ["O", 0.7698, 0.2836, 0.4223], ["Y", 0.2244, 0.5526, 0.8099], ["O", 0.4214, 0.6786, 0.7875], ["O", 0.2543, 0.0171, 0.7271], ["Ta", 0.876, 0.2993, 0.8422], ["O", 0.5463, 0.1055, 0.5835], ["Ta", 0.5228, 0.5223, 0.2824], ["O", 0.8334, 0.5472, 0.7921], ["Ta", 0.1594, 0.0557, 0.7901], ["O", 0.808, 0.2082, 0.6347], ["Ta", 0.028, 0.8618, 0.3695], ["Ta", 0.4172, 0.6879, 0.619], ["O", 0.8513, 0.0916, 0.4296], ["Y", 0.9437, 0.1664, 0.5934], ["O", 0.2378, 0.636, 0.6113], ["O", 0.5591, 0.5329, 0.4766], ["Ta", 0.4044, 0.3831, 0.8103], ["Ta", 0.8801, 0.4156, 0.4878], ["O", 0.2814, 0.4872, 0.4419], ["O", 0.9245, 0.7751, 0.4264], ["O", 0.094, 0.0985, 0.85], ["Y", 0.3773, 0.9532, 0.3561], ["O", 0.4206, 0.4656, 0.2284], ["O", 0.7605, 0.648, 0.5551], ["O", 0.5679, 0.4684, 0.8455], ["O", 0.6831, 0.6293, 0.3472], ["O", 0.3374, 0.2718, 0.5238], ["O", 0.2573, 0.8382, 0.6814], ["O", 0.9818, 0.517, 0.6476], ["O", 0.203, 0.9322, 0.8158], ["O", 0.9428, 0.1577, 0.6926], ["O", 0.6585, 0.7875, 0.5243], ["O", 0.7055, 0.4981, 0.6863], ["O", 0.0458, 0.0154, 0.3814], ["O", 0.1716, 0.7007, 0.7756], ["Ta", 0.569, 0.5906, 0.5438], ["O", 0.4207, 0.4321, 0.7402], ["Y", 0.4797, 0.2616, 0.5785], ["O", 0.8288, 0.969, 0.6164], ["O", 0.4613, 0.2444, 0.6705], ["O", 0.0861, 0.9978, 0.6547], ["Ta", 0.2453, 0.3858, 0.3834], ["H", 0.7237, 0.2232, 0.2148], ["H", 0.3197, 0.0551, 0.2643], ["H", 0.754, 0.1663, 0.2634], ["H", 0.7805, 0.4756, 0.2211], ["H", 0.1457, 0.7055, 0.8621], ["H", 0.1414, 0.1661, 0.8745], ["H", 0.1717, 0.6496, 0.9129], ["H", 0.7044, 0.9967, 0.8154]]}, "definitions": "The barrier for holes is the channel's valence edge less the insulator's, and that for electrons is the insulator's conduction edge less the channel's. By our own rule, the glass's valence edge passes over one filled level for every 20 anions, which in oxides usually puts it 0.2 to 0.7 eV under the highest, and with nitrogen can put it further. Its conduction edge passes over up to as many empty levels that are spread over fewer than ten atoms.", "run_times": ["r²SCAN and HSE06 on the channel in our DFT code, 2 runs (3 to 12 atoms): 17 to 235 s each on 16 vCPUs (AMD EPYC, Intel Xeon).", "melt, quench and vibrations of the glass with PET-MAD, 6 runs (99 atoms): 1,060 to 2,200 s each on 4 vCPUs (AMD EPYC, Intel Xeon).", "r²SCAN relaxation of the glass in our DFT code, 6 runs (99 atoms): 220 to 513 s each on 16 vCPUs (AMD EPYC, Intel Xeon).", "levels of the glass in our DFT code, once with HSE06 and twice with dielectric-dependent PBE0, 6 runs (99 atoms): 176 to 459 s each on 16 vCPUs (AMD EPYC, Intel Xeon).", "melt and quench of the film with PET-MAD, 16 runs (142 atoms): 1,502 to 2,616 s each on 4 vCPUs (AMD EPYC, Intel Xeon).", "relaxation of the sheet on the film with PET-MAD and D3, 16 runs (178 atoms): 366 to 840 s each on 4 vCPUs (AMD EPYC, Intel Xeon).", "r²SCAN+rVV10 relaxation of the stack in our DFT code, 16 runs (178 atoms): 103 to 316 s each on 16 vCPUs (AMD EPYC, Intel Xeon)."]}